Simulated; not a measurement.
{"title": "Selective deposition: binding and first reactions of RuO₄ [ruthenium tetroxide] on Mo(110), with half a layer of O in threefold hollows (2×1)", "notation": "A star marks what is bound to the surface.", "series": [{"series": "Selective deposition: RuO₄ [ruthenium tetroxide] on each surface", "what_changes": "the surface"}, {"series": "Selective deposition: each precursor on Mo(110), with half a layer of O in threefold hollows (2×1)", "what_changes": "the precursor"}], "method": {"slab": "The slab was cut from the bulk crystal, with 4 atomic layers. The lowest 2 are held at the bulk's places. For this record DFT relaxed all but the 32 held atoms of the slab's 72 (Mo₆₄O₈), in a periodic cell of 10.89 by 10.89 Å at 109° (1.12 nm²) that is 25 Å high.", "dft": "Plane-wave PAW DFT, with a cutoff of 540 eV (around which the plane waves fade out), a 3×3 mesh of k-points centred on Γ, Gaussian smearing of 0.2 eV and a dipole correction. Each gas is one molecule in a box, at the same cutoff. Structures were converged on r²SCAN+rVV10's own forces, to 0.03 eV/Å unless a doubt says otherwise, by our optimiser, in which a learned potential only chooses the next point. Each energy is then a single point with a search for lower electronic states, magnetic ones included. The values in optB88-vdW, rev-vdW-DF2 and RPBE are such single points on r²SCAN+rVV10's structures, and not those methods' own minima or saddles. RPBE has no dispersion term, so can put a state that dispersion binds, as it does a large adsorbed molecule, far too high.", "search_for_poses": "Poses of the whole molecule were proposed by the learned potential PET-MAD-S 1.6.0 and another learned potential, from 208 starts and by brief heating. DFT relaxed 6 of the lowest. The bound state is the lowest that stayed whole, of those and of the reactions' own starts, and a lower one may exist.", "search_for_reactions": "The sorts of reaction were chosen by rule, from the molecule's groups and the face's sites. Each was searched with the potential PET-MAD (PET-MAD-S 1.6, learned from r²SCAN without spin), with D3(BJ) added, from many docked starts at a few sites of each kind and from the lowest poses, by climbing from half-made bonds and by driving them. DFT followed the likeliest paths of the likeliest sorts, going by their tops and by how firmly their products are held. A product is its own path's, and a lower one may lie at another site. A saddle has a negative curvature in DFT, and was followed down on both sides. No barrier was searched for between the gas, the bound state and a path's own start. A lower path, or another reaction altogether, may exist.", "warnings": "The optimiser's points go through the program's interface for dynamics, which can warn of a trajectory's energy whenever the search jumps to an unrelated structure. A real change of electronic state at a given structure shows against its single point, and is then listed as a doubt.", "states": "All of these are r²SCAN+rVV10's, unless a key names another method. An atom's number is its place in the cell, and a bonded neighbour is any atom within about 1.3 times the sum of the covalent radii, which at a saddle can be a mere contact. Energies count from the surface before the step, with any arriving gas far away. An imaginary wavenumber is from DFT's curvature along a direction that the optimiser's model gave, so its size is a lower limit. Atoms' moments are Hirshfeld's. Where a molecule has no bound empty level, its LUMO is a state of its box. A d band's centre is taken from 10 eV below the Fermi level to 5 eV above. The dipole is the whole cell's, and is positive where its positive end is on top. Lists of vibrations hold the other atoms still, and so can give a smaller imaginary one. Positions are those of the molecule and the atoms that hold it, with the vacuum along +z."}, "known_errors": ["This method's transition states missed our check against measurements: r²SCAN+rVV10 put 18 of 19, mostly of small molecules on silicon and metals, lower against the gas than experiments do, and was off by 0.38 eV on average (76% of their mean size, or 3.7 decades in a rate at 250 °C), and rev-vdW-DF2 by 0.30 eV (59%). A second check judged r²SCAN+rVV10's mean errors by pass marks that we fixed beforehand. Its measurements are mostly of small molecules, and its desorptions mostly of weakly bound ones, near 200 K. The 55 free-energy barriers to desorption from metals were 22% off, mostly too high, which passes, but is no better than guessing one value for all (rev-vdW-DF2 was 30% off, mostly too low, and misses). Without Au and Ag r²SCAN+rVV10's error is 32%, which would miss. The 31 on bare oxides and graphite were 18% off, which passes (rev-vdW-DF2 was 29% off, and misses). The 20 prefactors of desorption were 1.5 decades off, mostly too high, which only just passes, but is no better than guessing one value for all. The 16 free-energy barriers to a first reaction on metals were 26% off, mostly too low, which misses (rev-vdW-DF2 was 26% off, mostly too low, and misses). The 14 free-energy barriers to a layer's decomposition on metals were 51% off, mostly too high, which misses, and is no better than guessing one value for all (rev-vdW-DF2 was 50% off, and misses). The worst was four times too high, in a perfect layer that left its fragments no free site, and 3 more layers gave no value. The 10 chances that a precursor reacts at a collision were 4.2 decades off, too high in 8, which misses, and is no better than guessing one value for all (rev-vdW-DF2 was 4.0 decades off, too high in 8, and misses). About half of those references are our estimates from the dose that saturates a face, whereas the calculation is for its best site. The 12 chances that H₂ or CH₄ reacts at a collision with a metal were 1.6 decades off, too high in 12, which passes (rev-vdW-DF2 was 1.0 decades off, too high in 10, and passes). The 43 full layers' densities were 27% off, which misses. On metals the outcome was right for 42 of 43 molecules that react on heating, and 18 of 27 that leave whole, which misses. Another 5 of its slowest cases hadn't ended. No rate was checked for a precursor of Mo, Ru or Hf, on a native oxide, or for any precursor on a layer.", "In r²SCAN+rVV10, 39 bound states moved by 0.02 eV on average (1% of the binding), and by 0.2 eV at most. The tops of 34 fastest reactions moved by 0.11 eV (11% of the barrier): four were lower by 0.1 to 0.5 eV, and three were higher, the worst by 0.8 and 1.2 eV. Once a slower reaction's top fell by 0.5 eV, which made it the fastest. Both searches share their potentials and their rules for sites, so they can miss the same path.", "Outside the rates, energies are electronic ones, extrapolated to no smearing, with no zero-point, thermal or entropy terms and no spin–orbit coupling. They hold for this slab and coverage, and the slab's size wasn't varied for this case.", "The face is one ideal slab, without steps, defects or impurities other than any that its description names, and it carries one such molecule in each cell.", "These are calculated steps on ideal slabs, and no forecast of whether or where a film grows, even where the methods agree. A rule that we built on such steps called 22 of 50 published cases of selective deposition rightly (44%), where always saying “no selectivity” gets 25."], "binding": {"value": {"quantity": "adsorption energy, which is negative where it binds. With its sign turned it's the barrier to desorption, if none lies in the way of adsorption", "eV": {"r²SCAN+rVV10": -7.18, "optB88-vdW": -6.4, "rev-vdW-DF2": -6.35, "RPBE": -4.47}, "agreement": "The slab's 3 methods with dispersion agree on the sign, and span 0.83 eV, or 12% of r²SCAN+rVV10's value. RPBE, without dispersion, has the same sign as r²SCAN+rVV10."}, "relaxed_poses_above_the_lowest_in_r²SCAN+rVV10_eV": "0.00, 0.49, 0.50 (it reacted), 1.65, 2.76 (it reacted), 3.70. These are the relaxations' own energies, before any search for a lower magnetic state.", "held_by": "9 bonds between its O and the face's Mo and 1 bond between its Ru and the face's Mo", "shortest_distances_Å": {"its O to the face's Mo": 2.06, "its Ru to the face's Mo": 2.78}, "its_most_stretched_bond": "Ru–O, by 22%", "states": {"the surface alone": {"bonded_neighbours_Å": {"Mo49": "O65 2.02, 10 Mo at 2.60 to 3.18", "Mo52": "O68 2.02, 10 Mo at 2.60 to 3.18"}, "bader_charges_e": {"Mo49": 0.37, "Mo52": 0.37}, "work_function_eV": 5.17, "d_band_centres_from_the_fermi_level_eV": {"Mo49": -0.53, "Mo52": -0.53}, "dipole_e_Å": -0.25}, "the free molecule": {"bonded_neighbours_Å": {"Ru73": "O77 1.68, O74 1.68, O76 1.68, O75 1.68", "O74": "Ru73 1.68", "O77": "Ru73 1.68"}, "bader_charges_e": {"Ru73": 2.42, "O74": -0.61, "O77": -0.61}, "homo_lumo_gap_eV": {"r²SCAN+rVV10": 3.5}}, "the bound molecule": {"bonded_neighbours_Å": {"Mo49": "O77 2.07, O76 2.13, O74 2.13, 10 Mo at 2.64 to 3.13, Ru73 2.78", "Mo52": "O68 2.05, O74 2.06, 10 Mo at 2.64 to 3.17", "Ru73": "O75 1.63, O77 2.04, O76 2.06, O74 2.06, Mo49 2.78", "O74": "Mo52 2.06, Mo49 2.13, Mo64 2.20, Ru73 2.06", "O77": "Ru73 2.04, Mo49 2.07, Mo50 2.16, Mo61 2.18"}, "bader_charges_e": {"Mo49": 0.68, "Mo52": 0.67, "Ru73": 1.57, "O74": -1.09, "O77": -1.09, "sum over the atoms from the gas": -2.33}, "work_function_eV": 5.42, "dipole_e_Å": -0.41}}, "vibrations": {"method": "r²SCAN+rVV10, harmonic, with imaginary wavenumbers written as negative", "moving_atoms": "O4Ru", "zero_point_energy_less_the_reactants_eV": 0.01, "wavenumbers_per_cm": [998, 556, 531, 511, 466, 432, 416, 407, 404, 352, 215, 191, 184, 82, 81]}, "positions_Å": "Mo49 3.53 5.21 12.57; Mo50 2.53 7.75 12.69; Mo52 4.50 2.63 12.67; Mo53 6.36 5.12 12.75; Mo54 5.33 7.68 12.66; Mo61 0.86 5.19 12.68; Mo64 1.86 2.59 12.75; Ru73 3.62 5.19 15.34; O74 3.32 3.65 14.01; O75 3.70 5.15 16.97; O76 4.93 5.99 13.97; O77 2.34 6.07 14.02"}, "reactions": [{"sort": "scission of its Ru–O bond", "equation": "RuO₄ → RuO₃* + O*", "reacting_bonds": {"where_the_path's_search_began": "with the molecule's Ru brought to a Mo atom bonded to ten Mo and one O, and its O to a Mo atom bonded to ten Mo and two O", "bonds_to_break": ["Ru73–O76"], "pairs_that_the_search_drew_together": ["Ru73–Mo49", "O76–Mo53"]}, "outcome": "One saddle was found on the path.", "values": [{"quantity": "barrier, from the bound molecule to the highest saddle", "eV": {"r²SCAN+rVV10": 0.41, "optB88-vdW": 0.41, "rev-vdW-DF2": 0.4, "RPBE": 0.35}, "agreement": "The slab's 3 methods with dispersion span 0.01 eV, or 2% of r²SCAN+rVV10's value."}, {"quantity": "energy of the highest saddle, from the reactants apart", "eV": {"r²SCAN+rVV10": -6.77, "optB88-vdW": -6.0, "rev-vdW-DF2": -5.95, "RPBE": -4.12}, "agreement": "The slab's 3 methods with dispersion agree on the sign, and span 0.82 eV, or 12% of r²SCAN+rVV10's value. RPBE, without dispersion, has the same sign as r²SCAN+rVV10."}, {"quantity": "reaction energy with all the products on the surface, from the reactants apart", "eV": {"r²SCAN+rVV10": -6.95, "optB88-vdW": -6.1, "rev-vdW-DF2": -6.06, "RPBE": -4.24}, "agreement": "The slab's 3 methods with dispersion agree on the sign, and span 0.89 eV, or 13% of r²SCAN+rVV10's value. RPBE, without dispersion, has the same sign as r²SCAN+rVV10."}], "states": [{"state": "the path's start", "is": "a minimum", "energy_eV": -7.18, "lengths_Å": {"Ru73–Mo49": 2.78, "O76–Mo53": 2.07}, "bonded_neighbours_Å": {"Mo49": "O77 2.07, O76 2.13, O74 2.13, 10 Mo at 2.64 to 3.13, Ru73 2.78", "Mo53": "O65 2.03, O68 2.03, O76 2.07, 10 Mo at 2.67 to 3.21", "Ru73": "O75 1.63, O77 2.04, O76 2.06, O74 2.06, Mo49 2.78", "O76": "Ru73 2.06, Mo53 2.07, Mo49 2.13, Mo54 2.17"}, "bader_charges_e": {"Mo49": 0.68, "Mo53": 0.96, "Ru73": 1.57, "O76": -1.09, "sum over the atoms from the gas": -2.33}, "work_function_eV": 5.42, "dipole_e_Å": -0.41, "other_bonds_since_the_reactants": "Mo49–O74, Mo49–O76, Mo49–O77, Mo50–O77, Mo52–O74, Mo54–O76, Mo57–O65, Mo58–O65 and 2 more formed, and Mo49–O65 and Mo54–O65 parted"}, {"state": "the saddle", "is": "a saddle", "energy_eV": -6.77, "lengths_Å": {"Ru73–Mo49": 2.77, "O76–Mo53": 2.01}, "imaginary_wavenumber_per_cm": 48, "bonded_neighbours_Å": {"Mo49": "O77 2.07, O76 2.11, O74 2.25, 10 Mo at 2.70 to 3.17, Ru73 2.77", "Mo53": "O76 2.01, O65 2.03, O68 2.05, 10 Mo at 2.67 to 3.18", "Ru73": "O75 1.64, O74 2.00, O77 2.01, Mo49 2.77", "O76": "Mo53 2.01, Mo54 2.02, Mo49 2.11"}, "bader_charges_e": {"Mo49": 0.74, "Mo53": 1.0, "Ru73": 1.42, "O76": -1.07, "sum over the atoms from the gas": -2.49}, "moments_muB": {"cell": 0.55, "Mo49": -0.03, "Mo53": 0.0, "Ru73": 0.39, "O76": -0.01}, "work_function_eV": 5.51, "dipole_e_Å": -0.46, "other_bonds_since_the_reactants": "Mo49–O74, Mo49–O77, Mo50–O77, Mo52–O74, Mo54–O76, Mo57–O65, Mo58–O65, Mo61–O77 and 1 more formed, and Mo49–O65 and Mo54–O65 parted"}, {"state": "the path's end", "is": "a minimum", "energy_eV": -6.95, "lengths_Å": {"Ru73–Mo49": 2.66, "O76–Mo53": 2.01}, "bonded_neighbours_Å": {"Mo49": "O77 2.06, O76 2.09, Ru73 2.66, 10 Mo at 2.67 to 3.22", "Mo53": "O76 2.01, O65 2.04, O68 2.04, 10 Mo at 2.68 to 3.20", "Ru73": "O75 1.65, O74 1.92, O77 1.99, Mo49 2.66", "O76": "Mo54 1.99, Mo53 2.01, Mo49 2.09"}, "bader_charges_e": {"Mo49": 0.62, "Mo53": 1.0, "Ru73": 1.36, "O76": -1.05, "sum over the atoms from the gas": -2.41}, "moments_muB": {"cell": 0.93, "Mo49": -0.03, "Mo53": 0.0, "Ru73": 0.69, "O76": 0.0}, "work_function_eV": 5.66, "dipole_e_Å": -0.56, "other_bonds_since_the_reactants": "Mo49–O76, Mo49–O77, Mo50–O77, Mo52–O74, Mo54–O76, Mo57–O65, Mo58–O65, Mo61–O77 and 1 more formed, and Mo49–O65 and Mo54–O65 parted"}], "vibrations_at_its_top": {"method": "r²SCAN+rVV10, harmonic, with imaginary wavenumbers written as negative", "moving_atoms": "O4Ru", "zero_point_energy_less_the_reactants_eV": -0.02, "wavenumbers_per_cm": [984, 558, 539, 502, 451, 434, 400, 384, 335, 312, 169, 151, 88, 36, -14]}, "positions_Å": {"the saddle": "Mo49 3.57 5.19 12.68; Mo50 2.53 7.75 12.69; Mo52 4.48 2.63 12.66; Mo53 6.36 5.14 12.73; Mo54 5.36 7.72 12.64; Mo61 0.87 5.19 12.68; Mo64 1.82 2.57 12.72; Ru73 3.24 4.91 15.41; O74 3.21 3.45 14.05; O75 3.93 5.10 16.88; O76 5.03 6.15 13.86; O77 2.29 6.06 14.05", "the path's end": "Mo49 3.61 5.23 12.65; Mo50 2.54 7.77 12.69; Mo52 4.45 2.61 12.74; Mo53 6.37 5.13 12.73; Mo54 5.37 7.74 12.63; Mo61 0.91 5.14 12.70; Mo64 1.82 2.56 12.74; Ru73 3.05 4.49 15.14; O74 3.17 2.76 14.32; O75 4.00 4.76 16.46; O76 5.06 6.18 13.83; O77 2.30 5.99 14.06"}}], "rates": {"about": "Rates are by transition-state theory, from each named method's energies on r²SCAN+rVV10's structures, with a value for each temperature. The spread is the range of the methods' logarithms. rev-vdW-DF2 and optB88-vdW are close kin, so their agreement shows little. Gases are ideal, with their translation, rigid rotation, symmetry number and spin. Calculated vibrations are r²SCAN+rVV10's harmonic ones, of the whole molecule and of the surface's light atoms that it engages. A small imaginary one counts as real, and any under 50 cm⁻¹ is raised to that. Every site is taken to cover 0.2 nm², to match the calculated one, to ignore its neighbours and to trap each molecule that strikes it while it's empty. Desorption follows from that by detailed balance. “At once” marks a constant over kT/h, about 10¹³ s⁻¹, where this theory fails and no spread is given. A reaction's rate is how fast an unreacted site is converted for good, if that were its only reaction. A product can fall back until its by-product leaves, or until a further step uses it up, which is assumed to take a second. Only the time that a site spends unreacted is counted, so a rate can exceed that step's. The rate includes the wait for a molecule, so it can't exceed the collisions, and methods that all reach that limit may still differ on the barrier. Tunnelling, other conformers and a weakly bound molecule's free gliding are left out, so the spread isn't the whole error. These are single steps on an ideal face, and not rates of growth.", "celsius": [150, 250, 350, 450], "gas_pressure_Pa": 10, "log10_collisions_with_a_site_per_second": [4.3, 4.3, 4.2, 4.2], "the_whole_molecule": {"vibrations": "calculated", "entropy_of_adsorption_J_per_mol_K_at_250_C_and_1_bar": -184, "desorption": {"log10_prefactor_per_second_at_250_C": 17.6, "arrhenius_activation_energy_eV_at_250_C": {"r²SCAN+rVV10": 7.1, "rev-vdW-DF2": 6.28, "optB88-vdW": 6.33}, "log10_rate_constant_per_second": {"r²SCAN+rVV10": [-66.9, -50.7, -39.8, -31.9], "rev-vdW-DF2": [-57.1, -42.8, -33.1, -26.2], "optB88-vdW": [-57.7, -43.3, -33.5, -26.5], "spread": [9.8, 7.9, 6.7, 5.7]}}, "log10_share_of_sites_taken_if_it_did_not_react": {"r²SCAN+rVV10": [0.0, 0.0, 0.0, 0.0], "rev-vdW-DF2": [0.0, 0.0, 0.0, 0.0], "optB88-vdW": [0.0, 0.0, 0.0, 0.0], "spread": [0.0, 0.0, 0.0, 0.0]}}, "reactions": [{"equation": "RuO₄ → RuO₃* + O*", "note": "By r²SCAN+rVV10 at 150 °C its product mostly falls back, so its rate rests on the assumed further step, and would be higher if that is quicker, as when its parts move apart on the metal or one of them desorbs.", "vibrations": "calculated", "over_its_transition_state_from_the_bound_molecule": {"log10_prefactor_per_second_at_250_C": 13.3, "arrhenius_activation_energy_eV_at_250_C": {"r²SCAN+rVV10": 0.41, "rev-vdW-DF2": 0.4, "optB88-vdW": 0.4}, "log10_rate_constant_per_second": {"r²SCAN+rVV10": [8.5, 9.4, 10.0, 10.5], "rev-vdW-DF2": [8.5, 9.5, 10.1, 10.5], "optB88-vdW": [8.5, 9.4, 10.1, 10.5], "spread": [0.0, 0.1, 0.1, 0.0]}}, "log10_reverse_rate_constant_per_second": {"r²SCAN+rVV10": [10.7, 11.2, 11.4, 11.6], "rev-vdW-DF2": [11.6, 11.9, 12.0, 12.1], "optB88-vdW": [11.8, 12.0, 12.1, 12.2], "spread": [1.1, 0.8, 0.7, 0.6]}, "log10_rate_of_first_reaching_its_product_per_site_per_second": {"r²SCAN+rVV10": [4.3, 4.3, 4.2, 4.2], "rev-vdW-DF2": [4.3, 4.3, 4.2, 4.2], "optB88-vdW": [4.3, 4.3, 4.2, 4.2], "spread": [0.0, 0.0, 0.0, 0.0]}, "log10_rate_per_site_per_second": {"r²SCAN+rVV10": [-2.3, -1.8, -1.4, -1.2], "rev-vdW-DF2": [-3.1, -2.4, -2.0, -1.6], "optB88-vdW": [-3.2, -2.5, -2.1, -1.7], "spread": [0.9, 0.7, 0.7, 0.5]}}]}, "run_times": ["placing of the adsorbate's starts, by geometry alone: 4 s on 4 vCPUs (AMD EPYC).", "relaxations with a learned potential, and not DFT, 2 runs (77 atoms): 1 to 12 s each on one shared H100.", "anneals by molecular dynamics, and relaxations with a learned potential, and not DFT, 2 runs (77 atoms): 27 to 52 s each on one shared H100.", "search for poses with the learned potential PET-MAD-S 1.6.0 and D3 (77 atoms): 859 s on 16 vCPUs (AMD EPYC).", "r²SCAN+rVV10 relaxation, with the learned potential PET-MAD choosing the steps, 9 runs (72 to 77 atoms): 191 to 5,073 s each on 16 vCPUs (AMD EPYC, Intel Xeon).", "r²SCAN+rVV10 single point, with a search for lower electronic states, 8 runs (72 to 77 atoms): 591 to 2,879 s each on 16 vCPUs (AMD EPYC, Intel Xeon).", "r²SCAN+rVV10 relaxation of a molecule in the DFT code, with the learned potential PET-MAD choosing the steps (5 atoms): 27 s on 8 vCPUs (AMD EPYC).", "r²SCAN+rVV10 single point of a molecule in the DFT code, with a search for lower electronic states (5 atoms): 35 s on 8 vCPUs (AMD EPYC).", "search for the step's paths with the learned potential PET-MAD and D3(BJ) (77 atoms): 1,420 s on 16 vCPUs (AMD EPYC).", "r²SCAN+rVV10 search for saddles and their ends in the DFT code, with the learned potential PET-MAD choosing the steps, 2 runs (77 atoms): 7,004 to 22,411 s each on 32 vCPUs (AMD EPYC, Intel Xeon).", "r²SCAN+rVV10 single point, with a search for lower electronic states, 4 runs (77 atoms): 277 to 1,178 s each on 32 vCPUs (AMD EPYC, Intel Xeon).", "r²SCAN+rVV10 relaxation, with the learned potential PET-MAD choosing the steps (77 atoms): 461 s on 32 vCPUs (AMD EPYC).", "rev-vdW-DF2 single point of a molecule in the DFT code, with a search for lower electronic states (5 atoms): 14 s on 8 vCPUs (AMD EPYC).", "optB88-vdW single point of a molecule in the DFT code, with a search for lower electronic states (5 atoms): 13 s on 8 vCPUs (AMD EPYC).", "RPBE single point of a molecule in the DFT code, with a search for lower electronic states (5 atoms): 11 s on 8 vCPUs (AMD EPYC).", "rev-vdW-DF2 single point, with a search for lower electronic states, 2 runs (72 to 77 atoms): 907 to 1,228 s each on 16 vCPUs (AMD EPYC, Intel Xeon).", "optB88-vdW single point, with a search for lower electronic states, 2 runs (72 to 77 atoms): 283 to 406 s each on 16 vCPUs (AMD EPYC).", "RPBE single point, with a search for lower electronic states, 2 runs (72 to 77 atoms): 264 to 565 s each on 16 vCPUs (AMD EPYC).", "rev-vdW-DF2 single points on 3 structures in the DFT code, with a search for lower electronic states (77 atoms): 2,840 s on 32 vCPUs (Intel Xeon).", "optB88-vdW single points on 3 structures in the DFT code, with a search for lower electronic states (77 atoms): 2,761 s on 32 vCPUs (Intel Xeon).", "RPBE single points on 3 structures in the DFT code, with a search for lower electronic states (77 atoms): 1,538 s on 32 vCPUs (Intel Xeon).", "r²SCAN+rVV10 force constants by finite differences in the DFT code (77 atoms): 1,911 s on 16 vCPUs (AMD EPYC).", "r²SCAN+rVV10 force constants by finite differences in the DFT code (5 atoms): 96 s on 8 vCPUs (AMD EPYC).", "r²SCAN+rVV10 force constants by finite differences in the DFT code, 2 runs (77 atoms): 2,946 to 6,442 s each on 32 vCPUs (Intel Xeon)."]}